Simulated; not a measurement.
{"formula": "Ba2RhNbO6", "space_group": "P6_3/mmc", "property": "band gap", "method": {"name": "HSE06, without phonons or spin–orbit coupling, but for the values that name the coupling", "program": "dft", "known_error": "In our tests on 13 compounds of Ru, Rh or Os without moments, to which it gave under 2.3 eV, HSE06's gap was always wider than the measured one, by 0.35 eV on average."}, "notes": ["If this gap lies between the filled and the empty d levels of Rh, excitations within that shell can absorb light far below it.", "HSE06's band edges were sought on its k-mesh, at points where the ground state's bands lie at or near their edges, and where its own levels pointed to a narrower gap. So a place that symmetry doesn't fix is usually taken from those bands, and is only rough.", "Coordinates of k are in the reciprocal axes of the conventional cell."], "structure": {"cell": {"a": 5.76, "c": 19.134}, "sites": [["Ba", "2a", 0, 0, 0], ["Ba", "2c", "1/3", "2/3", 0.25], ["Ba", "4f", "1/3", "2/3", 0.639], ["Rh", "4e", 0, 0, 0.1795], ["Nb", "4f", "1/3", "2/3", 0.0631], ["O", "6g", 0.5, 0, 0], ["O", "6h", 0.8485, 0.697, 0.25], ["O", "12k", 0.1713, 0.3426, 0.1191]], "relaxed_in": "r²SCAN", "starting_structure": "a guess, made by putting other elements into another crystal's structure, and relaxing or resizing it with learned potentials"}, "values": {"band_gap_eV": 3.02, "gap_type": "indirect", "valence_top_at": "M", "conduction_bottom_at": "Γ", "least_direct_gap_eV": 3.14, "least_direct_gap_at": "near k = (0.45, 0, 0)", "band_gap_with_spin_orbit_eV": 2.97}, "ground_state": {"method": "r²SCAN", "program": "dft", "energy_above_hull_meV_per_atom": 0, "band_gap_eV": 1.97, "magnetic_order": "none"}, "notes_on_the_results": {"notes": ["The gap with spin–orbit coupling is HSE06's, less the 0.05 eV that the coupling takes from the gap in r²SCAN on this structure."]}, "run_times": {"this_property": ["HSE06 single point with band energies (40 atoms, 32 k-points, bands at 4 k-points): 48 s on 32 vCPUs (AMD EPYC).", "r²SCAN+SOC single point with band energies (40 atoms, 32 k-points, with a search for the band edges over many further k-points): 32 s on 16 vCPUs (AMD EPYC).", "Together these used 34 vCPU-minutes.", "Of these, the runs added for a study of the band edges with spin–orbit coupling (methods run: r²SCAN+SOC) used 8.5 vCPU-minutes.", "A calculation may also rest on runs that weren't added for it."]}}